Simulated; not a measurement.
{"formula": "Rb2Cd2(SO4)3", "space_group": "P2_13", "property": "effective masses", "method": {"name": "r²SCAN without spin–orbit coupling or phonons, as the bare bands' conductivity masses, averaged over each edge's carriers at 300 K", "program": "The DFT code and BoltzTraP2 26.3.1", "known_error": "We have no test on bands as narrow as its holes', whose masses depend strongly on the functional, and whose real carriers often hop as small polarons, while in our tests the electrons' masses of 12 semiconductors were 8% off HSE06's."}, "notes": ["The distance to the next band is the least at one k-point, among the states within 0.1 eV of the edge.", "A density-of-states mass gives the effective density of states at 300 K, and can lie under the conductivity mass where a band isn't parabolic.", "Coordinates of k are in the reciprocal axes of the conventional cell.", "The remaining notes are on the crystal's structure and ground state.", "The gap in r²SCAN is typically 20 to 30% too narrow, by our tests."], "structure": {"cell": {"a": 10.402}, "sites": [["Rb", "4a", 0.0653, 0.0653, 0.0653], ["Rb", "4a", 0.3047, 0.3047, 0.3047], ["Cd", "4a", 0.5836, 0.5836, 0.5836], ["Cd", "4a", 0.8356, 0.8356, 0.8356], ["S", "12b", 0.0242, 0.7364, 0.1267], ["O", "12b", 0.0075, 0.599, 0.156], ["O", "12b", -0.0037, 0.8115, 0.2449], ["O", "12b", 0.0259, 0.9344, 0.78], ["O", "12b", 0.0827, 0.1579, 0.7614]], "relaxed_in": "r²SCAN", "starting_structure": "a measured one from the Crystallography Open Database"}, "values": {"electron_mass_mₑ": 0.53, "electron_density_of_states_mass_mₑ": 0.52, "effective_density_of_conduction_states_at_300_K_per_cm3": 9.5e+18, "conduction_bottom_at": "Γ", "distance_to_the_next_conduction_band_eV": 1.07, "hole_mass_mₑ": 26, "hole_density_of_states_mass_mₑ": 20, "effective_density_of_valence_states_at_300_K_per_cm3": 2.2e+21, "valence_top_at": "near k = (0.4, 0, 0)", "distance_to_the_next_valence_band_eV": 0.0}, "ground_state": {"method": "r²SCAN", "program": "dft", "energy_above_hull_meV_per_atom": 0, "magnetic_order": "none"}, "run_times": {"this_property": ["r²SCAN single point with band energies, 5 runs (76 atoms, 3×3×3 k-mesh): from 28 s (bands at 8 k-points) to 19 min (bands at 320 k-points) on 16 vCPUs, summing to 30 min.", "BoltzTraP2, band interpolation and Boltzmann transport (76 atoms, 33 bands, 71 irreducible k-points): 4 s on 4 vCPUs (Intel Xeon).", "Together these used 8.1 vCPU-hours."]}}